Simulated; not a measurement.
{"formula": "SrRuSn3", "space_group": "I4mm", "property": "electric field gradients and quadrupole couplings", "method": {"name": "r²SCAN", "program": "dft", "known_error": "In our tests on 74 crystals, 83 quadrupole couplings of various elements lay typically 10% from the measured ones, and within 25% four times in five, though small ones can be far off."}, "notes": ["The gradients are for atoms at rest. Vzz is the tensor's principal value of largest size. A coupling is the size of eQVzz/h, for the isotope's tabulated quadrupole moment Q (Stone, IAEA, INDC(NDS)-0833, 2021). A site's number counts its element's sites in the structure's order.", "Spin–orbit coupling is left out, which can move the gradients at and beside Sn. In our tests it moved some heavy elements' by next to nothing, and Bi's in Bi₂Se₃ by over half."], "caution": "Some of these results are doubtful; see the notes after them.", "structure": {"cell": {"a": 4.833, "c": 11.097}, "sites": [["Sr", "2a", 0, 0, 0], ["Ru", "2a", 0, 0, 0.3418], ["Sn", "2a", 0, 0, 0.5694], ["Sn", "4b", 0, 0.5, 0.2511]], "relaxed_in": "r²SCAN", "starting_structure": "a calculated one from the Alexandria database"}, "values": {"sites": {"Sr": {"Vzz_1e21_V_per_m2": 1.16, "asymmetry": 0.0, "isotope": "87Sr", "quadrupole_coupling_size_MHz": 8.59, "highest_NQR_line_MHz": 1.43}, "Ru": {"Vzz_1e21_V_per_m2": 3.04, "asymmetry": 0.0, "Vzz_axis": "along c (towards a neighbouring Sn)", "isotope": "101Ru", "quadrupole_coupling_size_MHz": 33.8, "highest_NQR_line_MHz": 10.1}, "Sn1": {"Vzz_1e21_V_per_m2": -14.7, "asymmetry": 0.0}, "Sn2": {"Vzz_1e21_V_per_m2": 28.4, "asymmetry": 0.56}}}, "ground_state": {"method": "r²SCAN", "program": "dft", "energy_above_hull_meV_per_atom": 50, "magnetic_order": "none"}, "notes_on_the_results": {"notes": ["By Löwdin's projections, Ru's d orbitals hold 7.65 electrons, and dxy + dx²−y² − (dxz + dyz)/2 − dz² is +0.01, with z along the axis of Vzz. These counts move charge from anions to cations, so they compare only between sites with like neighbours, and to about 0.03 electron. A positive imbalance makes Vzz more positive, but uneven p orbitals, which aren't counted, often outweigh it.", "At Sr, Sn1 and Sn2, a coarser mesh of k-points may change the gradient by up to a quarter, or by 0.04 × 10²¹ V/m² where it is small.", "The remaining notes are on the crystal's structure and ground state.", "Another structure of this formula, one built by analogy with a form of PrRuSn₃, in space group Pm-3n, lies 50 meV per atom below the crystal."]}, "run_times": {"this_property": ["r²SCAN single point with electric field gradients, 2 runs (5 atoms): 23 s (1,600 k-points) and 69 s (3,200 k-points) on 4 vCPUs.", "r²SCAN single point (5 atoms, 800 k-points): 22 s on 4 vCPUs (AMD EPYC).", "Together these used 7.6 vCPU-minutes."]}}